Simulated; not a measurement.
{"formula": "FeV2S4", "space_group": "C2/m", "property": "Bader charges", "method": {"name": "r²SCAN, with Bader's analysis of the density", "program": "our DFT code", "known_error": "In our tests on over 100 crystals, our DFT code's and VASP's mean charges of an element differed by 0.01 e in the median, and by about 0.3 e at most, in perchlorates, where our DFT code's match a calculation with all the electrons."}, "notes": ["A Bader charge is not an oxidation state: in a salt it's usually smaller, and in an alloy it also counts how the atoms share the space.", "Our own script averages the atoms' charges, and gives any maximum of the density on a bond between two like atoms of a non-metal or metalloid to those atoms.", "Electrons between the atoms, as in an electride, count as an atom's unless the density has a maximum there.", "The remaining notes are on the crystal's structure and ground state.", "r²SCAN can give a metal moments that are too large, or that the real one lacks, and can choose the wrong order."], "caution": "The crystal's structure or ground state is in some doubt; see the notes after the results.", "values": {"mean_charges_e": {"Fe": 1.19, "V": 1.47, "S": -1.03}, "mean_basin_volumes_Å3": {"Fe": 10.1, "V": 9.6, "S": 21.8}}, "structure": {"cell": {"a": 12.507, "b": 3.468, "c": 6.036, "beta": 117.24}, "sites": [["Fe", "2a", 0, 0, 0], ["V", "4i", 0.2561, 0, 0.2886], ["S", "4i", 0.1172, 0, 0.4513], ["S", "4i", 0.365, 0, 0.0255]], "relaxed_in": "r²SCAN", "starting_structure": "a calculated one from the Materials Project"}, "ground_state": {"method": "r²SCAN", "program": "our DFT code", "energy_above_hull_meV_per_atom": 25, "magnetic_order": "antiferromagnetic"}, "notes_on_the_results": {"notes": ["The remaining notes are on the crystal's structure and ground state.", "In its magnetic order, a distortion strains the crystal by up to 1.1% and shifts atoms by up to 0.04 Å, which is averaged out in the structure that is given.", "The ground state's bands, in r²SCAN, touch or overlap only slightly, and that functional can close a real gap."]}, "run_times": {"this_property": ["Our DFT code, r²SCAN single point with Bader charges (14 atoms, 392 k-points, spin-polarised): 92 s on 16 vCPUs (Intel Xeon)."]}}